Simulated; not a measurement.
{"formula": "CoInTiS3", "space_group": "P2_1/m", "property": "altermagnetism and spin splitting", "method": {"name": "r²SCAN", "program": "dft", "known_error": "Its classing of a given order agreed with a second analysis for all 137 antiferromagnets in our tests, so it is as sure as the calculated order and structure."}, "notes": ["These values belong to the calculated collinear order, which may well not be the real one, and another order would have others.", "In the calculated order, spins are opposed in all of the Co–Co pairs at 2.73 Å and in none at 3.50 Å. The real crystal's pattern can be another.", "The remaining notes are on the crystal's structure and ground state.", "A non-collinear magnetic order, of which none was calculated, may be lower.", "r²SCAN's large moments can open a gap in a chalcogenide or pnictide of Fe, Co or Ni that is really a metal, as FeSe is, though a real gap may also be over twice as wide.", "r²SCAN can choose the wrong magnetic order, or give one to a crystal that really has none.", "r²SCAN puts the magnetic metals Cr, Fe and Co too low in energy beside many of their compounds, so this crystal's energy above the hull may be too high."], "caution": "The crystal's structure or ground state is in some doubt; see the notes after the results.", "values": {"is_altermagnet": false, "largest_spin_moment_within_a_sphere_μB": 1.73}, "structure": {"cell": {"a": 7.755, "b": 3.497, "c": 10.031, "beta": 115.28}, "sites": [["Co", "2e", 0.0627, 0.25, 0.1158], ["In", "2e", 0.3269, 0.25, 0.7814], ["Ti", "2e", 0.7115, 0.25, 0.6643], ["S", "2e", 0.0783, 0.25, 0.3425], ["S", "2e", 0.5457, 0.25, 0.3847], ["S", "2e", 0.7686, 0.25, 0.9173]], "relaxed_in": "r²SCAN", "starting_structure": "a calculated one from the Alexandria database"}, "ground_state": {"method": "r²SCAN", "program": "dft", "energy_above_hull_meV_per_atom": 73, "magnetic_order": "antiferromagnetic"}, "notes_on_the_results": {"notes": ["It isn't an altermagnet, since an inversion takes one spin's atoms to the other's, which makes the two spins' bands the same at every k-point. None of the orders that were searched is one.", "The remaining notes are on the crystal's structure and ground state.", "The crystal's relaxation moved far from the starting structure."]}}